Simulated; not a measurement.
{"formula": "AuCrTe2", "space_group": "R-3m", "property": "altermagnetism and spin splitting", "method": {"name": "r²SCAN+rVV10", "program": "dft", "known_error": "Its classing of a given order agreed with a second analysis for all 137 antiferromagnets in our tests, so it is as sure as the calculated order and structure."}, "notes": ["These values belong to the calculated collinear order, which may well not be the real one, and another order would have others.", "The values leave out spin–orbit coupling.", "The remaining notes are on the crystal's structure and ground state.", "r²SCAN+rVV10 can choose the wrong magnetic order, or give one to a crystal that really has none."], "caution": "The crystal's structure or ground state is in some doubt; see the notes after the results.", "values": {"is_altermagnet": false, "largest_spin_moment_within_a_sphere_μB": 3.08}, "structure": {"cell": {"a": 4.002, "c": 24.02}, "sites": [["Au", "3a", 0, 0, 0], ["Cr", "3b", 0, 0, 0.5], ["Te", "6c", 0, 0, 0.1069]], "relaxed_in": "r²SCAN+rVV10", "starting_structure": "a calculated one from the Alexandria database"}, "ground_state": {"method": "r²SCAN+rVV10", "program": "dft", "energy_above_hull_meV_per_atom": 83, "magnetic_order": "antiferromagnetic", "kind_of_order_is_decided_in_this_method": false}, "notes_on_the_results": {"notes": ["In the calculated order, spins are parallel out to 8.00 Å, and opposed in all of the Cr–Cr pairs at 8.33 Å and in all at 9.24 Å. The real crystal's pattern can be another.", "It isn't an altermagnet, since a translation takes one spin's atoms to the other's, which makes the two spins' bands the same at every k-point. None of the orders that were searched is one.", "The remaining notes are on the crystal's structure and ground state.", "The magnetic order is undecided, since the lowest states are too close to rank with confidence.", "Calculated moments can open a gap as narrow as this crystal's in one that is really a metal, as r²SCAN's do in TaSe₂, though a real gap may also be wider."]}}